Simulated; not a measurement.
{"formula": "ZrNi2In5", "space_group": "I4/mmm", "property": "Bader charges", "method": {"name": "r²SCAN, with Bader's analysis of the density", "program": "our DFT code", "known_error": "In our tests on over 100 crystals, our DFT code's and VASP's mean charges of an element differed by 0.01 e in the median, and by about 0.3 e at most, in perchlorates, where our DFT code's match a calculation with all the electrons."}, "notes": ["Sites are numbered by element in the order of the structure's list, and are given only where an element's atoms differ by 0.05 e or more.", "A Bader charge is not an oxidation state: in a salt it's usually smaller, and in an alloy it also counts how the atoms share the space.", "Our own script averages the atoms' charges, and gives any maximum of the density on a bond between two like atoms of a non-metal or metalloid to those atoms.", "Electrons between the atoms, as in an electride, count as an atom's unless the density has a maximum there."], "values": {"mean_charges_e": {"Zr": 1.15, "Ni": -0.39, "In": -0.07}, "charges_of_unlike_sites_e": {"In1": -0.44, "In2": 0.02}, "mean_basin_volumes_Å3": {"Zr": 17.6, "Ni": 14.2, "In": 20.7}}, "structure": {"cell": {"a": 4.341, "c": 15.866}, "sites": [["Zr", "2a", 0, 0, 0], ["Ni", "4e", 0, 0, 0.241], ["In", "2b", 0, 0, 0.5], ["In", "8g", 0, 0.5, 0.1489]], "relaxed_in": "r²SCAN", "starting_structure": "a calculated one from the Alexandria database"}, "ground_state": {"method": "r²SCAN", "program": "our DFT code", "energy_above_hull_meV_per_atom": 73, "magnetic_order": "none"}, "run_times": {"this_property": ["Our DFT code, r²SCAN single point with Bader charges (8 atoms, 576 k-points): 44 s on 4 vCPUs (Intel Xeon)."]}}